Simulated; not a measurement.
{"series": "Gd on W's site in different crystals", "what_changes": "the host, in order of its band gap", "about": "These values are gathered from the members' own records, and the series may have further members that aren't given here. A pair of members is compared in the methods that have both. The methods disagree on it if two put it in opposite orders, each by more than any stated margin, and it's otherwise too close to tell if one is within that margin. Signs are counted likewise. A percentage is null where the mean size is within the margin. Agreement between methods doesn't show that they're right.", "quantities": [{"quantity": "formation energy from the elements at 0 K, with the Fermi level in mid-gap, in eV", "methods_and_checks": ["The guest comes from its element at 0 K, and any atom that it replaces returns to its own, so no compound limits their chemical potentials. The Fermi level is in the middle of HSE06's gap, and each method has its own lowest charge there. The elements have r²SCAN's structures and magnetic orders in each method, but for weak moments and moves worth under 0.05 eV, and any change that r²SCAN found in a larger supercell is added in each. Unless it's noted otherwise, the r²SCAN and rev-vdW-DF2 values are VASP's, shifted by our DFT code's difference from it on single points in r²SCAN. The HSE06 value comes from the same code and supercells as its levels, with no dispersion forces. The rev-vdW-DF2 value comes from single points in VASP on r²SCAN's structures and spins, at each charge within 0.5 eV of the lowest in r²SCAN. HSE06's and rev-vdW-DF2's formation energies haven't been checked against measurements."], "members": [{"member": "WS2 (P6_3/mmc)", "note": "The charge in mid-gap is −1 in r²SCAN+rVV10, −2 in HSE06, −1 in rev-vdW-DF2. HSE06's value rests on elemental W, and a hybrid is poorly suited to a metal with partly filled d bands. The 4f electrons of Gd are held in the core, in the metal too, which may move all these values alike by some tenths of an eV. Its 4f electrons are held in the core.", "r²SCAN+rVV10": 0.21, "HSE06": 0.37, "rev-vdW-DF2": 0.36}, {"member": "WO3 (P2_1/c)", "note": "The shift of VASP's values is 0.77 eV upwards. The 4f electrons of Gd are held in the core, in the metal too, which may move all these values alike by some tenths of an eV. Its 4f electrons are held in the core.", "r²SCAN": 2.66, "rev-vdW-DF2": 2.73}]}]}